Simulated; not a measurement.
{"formula": "AlSb2O6", "space_group": "P321", "property": "optical response and colour of a metal", "method": {"name": "r²SCAN", "program": "dft", "known_error": "In our tests on 21 metals, its reflectance near 633 nm missed the measured one by 4 percentage points in the median, but by 19 to 28 in copper, TiN and AuAl₂, and in an earlier test by 38 in VN."}, "notes": ["The spectrum is that of independent particles, without local fields or spin–orbit coupling. The free electrons' damping isn't calculated, but taken as 0.1 eV. The transitions between bands are smeared by 0.1 eV, and their lifetimes, which would smooth peaks and dips, are left out.", "A reflectance is a flat surface's at normal incidence, and the colour is that of its mirror reflection in daylight. They and ε are means over polarisations. The film is free-standing and has that mean ε, and the sunlight is AM1.5G. The sphere is far smaller than the wavelength, and a value for a range is a mean over photon energy. The dip is the lowest clear local minimum from 390 to 750 nm, and its place is only rough.", "The lowest plasmon is taken as the first energy at which ε₁ rises through zero with an ε₂ under 2, or under 5 if that zero is sharp. The strongest peak of energy loss can lie far higher."], "caution": "The crystal's structure or ground state is in some doubt; see the notes after the results.", "structure": {"cell": {"a": 8.619, "c": 4.657}, "sites": [["Al", "1a", 0, 0, 0], ["Al", "2d", "1/3", "2/3", 0.4929], ["Sb", "3e", 0.364, 0, 0], ["Sb", "3f", 0.698, 0, 0.5], ["O", "6g", 0.0981, 0.2101, 0.2282], ["O", "6g", 0.1216, 0.5871, 0.2732], ["O", "6g", 0.2229, 0.4507, 0.715]], "relaxed_in": "r²SCAN", "starting_structure": "a calculated one from the Alexandria database"}, "values": {"unscreened_plasma_energy_of_free_electrons_eV": 2.19, "least_unscreened_plasma_energy_over_polarisations_eV": 1.71, "polarisation_of_plasmon_and_onset": "along c", "lowest_plasmon_eV": 1.56, "interband_onset_eV": null, "width_of_clear_window_above_plasmon_eV": 0.64, "reflectance_percent": {"450 nm": 11, "550 nm": 12, "633 nm": 7, "650 nm": 7}, "permittivity_at_633_nm": {"ε1": 2.8, "ε2": 0.55}, "dip_in_reflectance": {"wavelength_nm": 750, "reflectance_percent": 3}, "interband_ε2": {"0.5 eV": 11, "0.75 eV": 1.8, "1 eV": 0.28, "1.25 eV": 0.08, "1.5 eV": 0.04, "2 eV": 0.46, "3 eV": 0.89, "5 eV": 2.7}, "colour_CIELAB": {"L*": 40, "a*": -13, "b*": -1, "C*": 13}, "sunlight_absorbed_by_an_opaque_piece_percent": 68, "daylight_through_a_10_nm_film_percent": 88, "width_of_hyperbolic_range_eV": 0.22, "absorption_of_a_small_sphere_in_water_um2_per_um3": {"400 to 700 nm": 6.8, "700 to 1350 nm": 23}, "mean_interband_ε2_from_800_to_2500_nm": 1.6}, "ground_state": {"method": "r²SCAN", "program": "dft", "energy_above_hull_meV_per_atom": 110, "magnetic_order": "none"}, "notes_on_the_results": {"notes": ["The free electrons' plasma energy is 2.19 eV (1.7 across c and 2.9 along c). The plasmon is given for light polarised along c, where the crystal conducts best. With the transitions between bands, the lowest plasmon lies at 1.56 eV, where that polarisation's ε₁ rises through zero and ε₂, with the free electrons' part, is 0.28. By axis, the lowest plasmons are: 1.28 eV across c and 1.56 eV along c.", "Up to 8 eV, the mean ε₂ of the transitions between bands has local peaks of 2.1 at 2.6 eV, 3.4 at 4.7 eV and 2.8 at 6.1 eV. For light polarised along c, the ε₂ of the transitions between bands is already over 1 at 0.3 eV, the lowest energy that is looked at, so no onset is given. But it falls under 1 higher up. Counting only energies below 5 eV, it stays there longest from 0.84 eV, and that stretch ends at 2.20 eV. It stays under 1 from the plasmon up to 2.20 eV, which is a clear window of 0.64 eV.", "At 633 nm, depending on the polarisation, it reflects 9% across c and 4% along c, a contrast of 5 points.", "Between 0.5 and 5 eV, a small sphere of it in water absorbs with its most prominent peak at 1.00 eV, where its cross-section for each volume is 127 μm² per μm³ and ε is −3.5 + 0.56i for the polarisation that absorbs most. The sphere's plasmon needs ε₁ near −3.5 and a small ε₂.", "From 1.31 eV to 1.53 eV the crystal is hyperbolic: ε₁ is negative for one polarisation and positive for another, and in both larger in size than ε₂. The loss matters least at 1.38 eV, where ε is 0.74 + 0.16i across c and −1.7 + 0.37i along c. Its lower end is set by the positive ε₁, and just beyond it ε is 0.15 + 0.20i across c. Its upper end is set by the negative ε₁, and just beyond it ε is −0.21 + 0.29i along c.", "The remaining notes are on the crystal's structure and ground state.", "The ground state's Fermi level lies about 2.2 eV above a gap of about 0.8 eV, with 3 electrons between them for every 27 atoms, and about 0.9 eV below a gap of about 0.3 eV, with 3 holes between them for every 27 atoms.", "By the formula's charges, its Sb has a partly filled s shell, so in the real crystal those ions may split into two valences and open a gap. In our tests BaBiO₃, SrBiO₃ and BiO₂ were metals with one Bi site, but had gaps in lower forms with two."]}, "run_times": {"this_property": ["r²SCAN single point with independent-particle optics (27 atoms, 250 k-points, 202 bands, k·p interpolation between the k-points): 40 s on 16 vCPUs (AMD EPYC)."]}}